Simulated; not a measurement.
{"material": "amorphous Ge₂₄Se₆₅Te₁₁", "family": "selector and phase-change alloys", "design": {"base": "Se", "second": "Te", "second_percent": 11, "third": "Ge", "third_percent": 24, "fourth": null, "fourth_percent": 0}, "nominal_atomic_percent": {"Ge": 24.0, "Se": 65.0, "Te": 11.0}, "method": "One cell of this glass, which learned potentials quenched from the melt and DFT then relaxed. One cell's values scatter about the glass's. The melts were cooled under a load, which was chosen to bring six trial glasses near their measured densities. So fast a quench leaves more disorder than a real glass has, and the composition may really crystallise or unmix. VASP then calculated the cells in r²SCAN+rVV10 at one k-point, without spin. A learned potential proposes how the ions follow a strain or a field, and directions in which it slides are pinned. That can leave one cell's modulus a fifth too high. The moduli are Voigt's averages, an upper bound. Neighbours are counted within 0.4 Å of the sum of their covalent radii but not across four-membered rings, and their means are over the atoms. The mean bond length averages each kind of bond's median. The formation energy is from the elements' crystals and molecules, with no correction. The electrons' responses are plain r²SCAN's. The spectrum is of independent electrons on a finer mesh, with the empty bands raised by HSE06's shift. Tauc's line is fitted where α is 100,000 to 400,000 per cm. The index is at 1550 nm, from that spectrum alone. The index leaves out the defects' absorption, below the Tauc gap or under 0.25 eV in r²SCAN. A nearly gapless cell's index can be a fifth from the others'.", "check_against_measurements": {"summary": "Against measurements on chalcogenide films and glasses, this method's mean error, and its root-mean-square error in a change, were: density 3% low and 4% (32 cases, and 1 with no value); Young's modulus 14% low and 20% (32 cases); index 7% high and 11% (18 cases); dielectric constant κ 4% high and 24% (8 cases, and 2 with no value); Tauc gap 22% low and 29% (27 cases). Over amorphous materials of all sorts, they were 1% high and 2% for 50 bond lengths, and 1% high and 13% for 53 coordination numbers. Between like materials the Tauc gap did no better than predicting no change. There were too few cases to judge dielectric constant κ. No formation energy or thermal conductivity was compared.", "properties": {"density": {"bar": "met", "least_change_taken_as_resolved": "10%"}, "Young's modulus": {"bar": "missed, with an error in a change of 20%, against a bar of 13% and 44% for predicting no change", "least_change_taken_as_resolved": "22%"}, "refractive index": {"bar": "missed, with an error in a change of 11%, against a bar of 3.5% and 22% for predicting no change", "least_change_taken_as_resolved": "13%"}, "mean bond length": {"bar": "missed, with an error in a change of 2.7% among films, against a bar of 2% and 22% for predicting no change", "least_change_taken_as_resolved": "4%"}, "mean coordination number": {"bar": "missed, with an error in a change of 13% (15% among films), against a bar of 10% and 69% for predicting no change", "least_change_taken_as_resolved": "17%"}}, "failed": {"Tauc gap, between like materials": "an error in a change of 29%, against a bar of 9% and 24% for predicting no change"}}, "atoms_in_the_cell": {"Ge": 24, "Se": 65, "Te": 11}, "density_g_per_cm3": 4.38, "youngs_modulus_gpa": 13.564, "mean_coordination": 2.48, "mean_bond_length_angstrom": 2.416, "formation_energy_ev_per_atom": -0.127, "bulk_modulus_gpa": 12.45, "shear_modulus_gpa": 5.144, "failures": [], "structure_from_the_learned_potential": {"cubic_cell_side_angstrom": 14.651, "positions_angstrom": {"Ge": [[11.859, 5.622, 8.377], [4.181, 0.72, 5.836], [2.581, 2.118, 11.383], [8.725, 4.387, 9.777], [7.089, 7.923, 9.04], [3.225, 6.368, 2.324], [1.617, 9.639, 1.79], [0.513, 1.664, 14.029], [4.937, 9.621, 11.771], [2.406, 9.494, 10.061], [3.161, 3.197, 8.126], [14.252, 11.125, 4.759], [9.071, 0.599, 9.654], [0.993, 11.311, 7.456], [1.519, 12.843, 0.1], [8.029, 13.303, 0.501], [13.947, 7.641, 9.694], [0.313, 5.126, 8.201], [5.877, 6.764, 3.874], [2.636, 14.28, 8.81], [10.332, 8.601, 13.624], [4.837, 11.293, 0.714], [7.133, 9.044, 6.226], [9.553, 5.688, 13.043]], "Se": [[0.308, 14.084, 13.138], [0.06, 9.651, 10.602], [11.19, 8.989, 2.224], [7.683, 0.791, 5.397], [1.091, 13.467, 2.325], [6.963, 0.766, 0.494], [8.961, 8.512, 7.686], [6.857, 9.902, 10.36], [13.979, 3.915, 4.875], [1.469, 1.511, 7.935], [6.759, 13.47, 11.708], [9.299, 9.56, 0.86], [9.728, 4.813, 7.658], [10.883, 10.977, 10.642], [10.683, 0.469, 11.497], [1.511, 12.354, 5.405], [13.128, 3.626, 8.426], [0.867, 12.783, 9.328], [6.826, 5.055, 5.215], [6.873, 5.834, 10.243], [13.461, 10.52, 6.95], [2.602, 9.59, 7.71], [2.782, 2.383, 13.717], [0.587, 10.695, 14.567], [8.786, 12.177, 6.701], [13.726, 7.026, 7.255], [11.416, 6.546, 14.259], [3.615, 7.275, 4.489], [8.647, 7.721, 12.225], [8.946, 13.573, 4.81], [10.281, 13.347, 1.19], [6.598, 11.33, 6.542], [3.649, 3.955, 10.316], [10.614, 0.964, 7.878], [0.139, 9.105, 3.61], [4.123, 13.41, 7.218], [0.847, 5.994, 10.335], [5.131, 2.479, 7.123], [12.004, 9.895, 12.462], [2.194, 4.915, 6.816], [5.474, 7.72, 7.302], [10.414, 4.118, 11.454], [6.696, 12.023, 2.016], [12.526, 12.344, 3.684], [11.691, 7.17, 10.2], [8.212, 12.165, 13.075], [5.699, 0.35, 4.075], [2.145, 4.28, 2.319], [5.487, 6.246, 1.603], [2.152, 1.371, 4.773], [13.956, 3.082, 12.582], [7.323, 8.655, 3.911], [3.844, 13.155, 14.254], [14.222, 2.038, 1.456], [9.294, 5.469, 2.077], [0.278, 2.091, 10.662], [11.742, 13.557, 8.054], [7.49, 2.358, 9.7], [7.748, 13.274, 9.587], [5.452, 9.367, 14.077], [3.76, 0.15, 10.807], [1.894, 7.54, 0.742], [3.358, 11.311, 11.222], [3.63, 10.55, 2.629], [3.672, 7.731, 11.011]], "Te": [[11.422, 3.514, 4.59], [11.112, 6.19, 3.825], [8.651, 2.004, 13.628], [14.575, 5.456, 2.926], [2.945, 0.6, 2.482], [10.608, 0.942, 2.5], [11.781, 2.265, 0.425], [7.547, 4.482, 14.201], [8.137, 3.687, 3.482], [10.806, 10.539, 4.183], [12.132, 13.228, 10.656]]}}, "structure_relaxed_by_dft": {"cubic_cell_side_angstrom": 14.642, "positions_angstrom": {"Ge": [[11.737, 5.827, 7.536], [4.567, 0.774, 5.952], [2.495, 2.076, 11.444], [8.594, 4.277, 9.967], [6.963, 7.808, 8.926], [2.881, 6.195, 2.207], [1.72, 9.607, 1.718], [0.4, 1.537, 14.067], [4.908, 9.606, 11.68], [2.355, 9.505, 9.984], [3.278, 3.156, 8.265], [14.462, 11.173, 4.599], [8.918, 0.78, 9.988], [1.096, 11.397, 7.365], [1.649, 12.912, 0.091], [8.076, 13.372, 0.407], [13.904, 7.649, 9.472], [0.4, 5.223, 8.116], [5.517, 6.475, 3.807], [2.716, 14.276, 8.799], [10.298, 8.795, 13.592], [4.914, 11.267, 0.645], [7.008, 8.762, 6.021], [9.512, 5.886, 12.99]], "Se": [[0.302, 13.983, 13.112], [0.023, 9.681, 10.432], [10.919, 8.968, 2.275], [8.187, 0.732, 5.964], [1.478, 13.674, 2.321], [7.057, 0.865, 0.243], [8.836, 8.142, 7.47], [6.746, 9.873, 10.134], [13.766, 4.154, 4.921], [1.564, 1.522, 7.965], [6.675, 13.206, 11.67], [9.214, 9.823, 0.798], [9.52, 4.076, 7.838], [10.976, 10.877, 10.629], [10.34, 0.37, 11.917], [1.721, 12.411, 5.312], [13.164, 3.812, 8.163], [0.895, 12.827, 9.253], [6.602, 4.902, 5.212], [6.814, 5.872, 10.338], [13.567, 10.63, 6.755], [2.733, 9.714, 7.656], [2.692, 2.231, 13.797], [0.636, 10.801, 14.621], [8.821, 11.818, 6.927], [14.301, 7.269, 7.117], [11.275, 6.736, 14.362], [3.281, 7.163, 4.348], [8.688, 7.916, 12.087], [9.408, 13.468, 5.364], [10.257, 13.36, 1.315], [6.684, 11.125, 6.225], [3.618, 3.934, 10.486], [10.48, 1.5, 8.318], [0.295, 9.081, 3.552], [4.246, 13.386, 7.226], [0.748, 6.001, 10.337], [5.359, 2.353, 7.54], [12.073, 9.997, 12.504], [2.424, 4.874, 6.907], [5.301, 7.585, 7.221], [10.473, 4.309, 11.513], [6.712, 12.159, 1.948], [12.783, 12.372, 3.416], [11.626, 7.259, 9.694], [8.205, 12.046, 13.058], [6.35, 0.354, 4.435], [1.608, 4.216, 2.067], [5.134, 5.661, 1.624], [2.877, 1.681, 4.529], [13.88, 3.007, 12.63], [6.972, 8.374, 3.7], [3.974, 13.141, 14.149], [14.128, 1.688, 1.575], [9.154, 5.465, 2.172], [0.211, 2.088, 10.659], [11.439, 13.759, 8.321], [7.251, 2.372, 10.461], [7.78, 13.357, 9.605], [5.518, 9.351, 13.982], [3.748, 0.143, 10.855], [1.898, 7.578, 0.546], [3.314, 11.298, 11.215], [3.735, 10.514, 2.563], [3.614, 7.726, 10.949]], "Te": [[11.256, 3.548, 4.733], [10.672, 6.201, 4.148], [8.937, 2.291, 13.728], [14.102, 5.427, 2.724], [3.657, 0.432, 2.463], [10.483, 0.964, 2.577], [11.746, 2.352, 0.605], [7.464, 4.648, 14.019], [7.843, 3.641, 3.381], [11.03, 10.667, 4.12], [11.945, 13.294, 10.742]]}}, "run_times": ["melt and quench on a learned NEP in LAMMPS, and an anneal on PET-MAD-S 1.6, 6 runs (100 atoms): 1,053 to 1,115 s each on 4 vCPUs (AMD EPYC).", "r²SCAN+rVV10 relaxation in VASP, 6 runs (100 atoms): 324 to 1,462 s each on 16 vCPUs (AMD EPYC, Intel Xeon).", "r²SCAN response to a field in VASP, 4 runs (100 atoms): 1,225 to 3,462 s each on 16 vCPUs (AMD EPYC, Intel Xeon).", "r²SCAN+rVV10 force constants in VASP, 4 runs (100 atoms): 399 to 674 s each on 16 vCPUs (AMD EPYC, Intel Xeon).", "r²SCAN+rVV10 elastic constants in VASP, 6 runs (100 atoms): 802 to 1,593 s each on 16 vCPUs (AMD EPYC, Intel Xeon).", "HSE06 levels in VASP, 4 runs (100 atoms): 170 to 235 s each on 16 vCPUs (Intel Xeon).", "r²SCAN optical spectrum in VASP, 4 runs (100 atoms): 366 to 713 s each on 16 vCPUs (Intel Xeon)."]}